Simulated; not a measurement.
{"formula": "Y2O2(O2)", "space_group": "C2/m", "property": "effective masses", "method": {"name": "r²SCAN without spin–orbit coupling or phonons, as the bare bands' conductivity masses, averaged over each edge's carriers at 300 K", "program": "The DFT code and BoltzTraP2 26.3.1", "known_error": "In our tests against HSE06 with spin–orbit coupling, r²SCAN's mean masses were 8% off for the electrons of 12 semiconductors and 13% off for the holes of nine, which were mostly too light."}, "notes": ["A carrier's mass is the harmonic mean over directions.", "The distance to the next band is the least at one k-point, among the states within 0.1 eV of the edge.", "Coordinates of k are in the reciprocal axes of the conventional cell.", "The remaining notes are on the crystal's structure and ground state.", "The gap in r²SCAN is typically 20 to 30% too narrow, by our tests."], "caution": "Some of these results are doubtful; see the notes after them.", "structure": {"cell": {"a": 6.699, "b": 3.751, "c": 6.188, "beta": 96.78}, "sites": [["Y", "4i", 0.1875, 0, 0.2294], ["O", "4i", 0.1476, 0, 0.8546], ["O", "4i", 0.4104, 0, 0.5589]], "relaxed_in": "r²SCAN", "starting_structure": "a calculated one from the Open Quantum Materials Database"}, "values": {"electron_mass_mₑ": 1.4, "electron_masses_by_direction_mₑ": {"at 40° from a": 0.69, "along b": 1.7, "at 40° from the normal to the ab plane": 8.9}, "electron_density_of_states_mass_mₑ": 2.2, "effective_density_of_conduction_states_at_300_K_per_cm3": 8e+19, "conduction_bottom_at": "zone-boundary point k = (0, 0, 0.5)", "distance_to_the_next_conduction_band_eV": 0.51, "hole_mass_mₑ": 2.1, "hole_masses_by_direction_mₑ": {"along b": 1.5, "at 3° from a": 1.7, "at 3° from the normal to the ab plane": 7.3}, "hole_density_of_states_mass_mₑ": 4.8, "effective_density_of_valence_states_at_300_K_per_cm3": 2.6e+20, "valence_top_at": "zone-boundary point k = (0.5, 0.5, −0.5)", "distance_to_the_next_valence_band_eV": 0.06}, "ground_state": {"method": "r²SCAN", "program": "dft", "energy_above_hull_meV_per_atom": 1, "magnetic_order": "none"}, "notes_on_the_results": {"notes": ["HSE06 puts the conduction bottom near k = (1.01, 0.25, −0.45), so the electrons' masses may differ from these."]}, "run_times": {"this_property": ["r²SCAN single point with band energies, 5 runs (6 atoms, 120 k-points): from 4 s (bands at 267 k-points) to 15 s (bands at 290 k-points) on 4 vCPUs, summing to 35 s.", "BoltzTraP2, band interpolation and Boltzmann transport (6 atoms, 4 bands, 701 irreducible k-points): 14 s on 4 vCPUs (AMD EPYC).", "Together these used 3.3 vCPU-minutes."]}}